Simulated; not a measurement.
{"formula": "SrAgP", "space_group": "P6_3/mmc", "property": "core-level shift in X-ray photoemission", "of": {"line": "Ag 3d", "reference": "silver, in space group 225"}, "method": {"name": "r²SCAN without spin–orbit coupling, with a core electron taken out of one atom in a supercell of 108 atoms, and the valence electrons relaxed (ΔSCF). Our own script subtracts the reference crystal's result", "program": "VASP 6.6.1, with our DFT code and pydefect 0.10.1 for a charged supercell's images", "known_error": "In our tests on 31 lines of mostly covalent crystals with a gap and no oxygen or halogen, it missed the measured shifts by 0.3 eV on average, usually too high, and by about 0.9 in diamond, AlN and ZnS, while in ionic oxides most shifts were about 1 eV too high."}, "notes": ["The hole leaves the supercell charged. The screening part includes a correction of +0.13 eV for its periodic images, with the electrons' permittivity of 8.0 to 12.5 that our DFT code gives in r²SCAN.", "Counted from the valence band's top, as the known error's measurements of such crystals are too, a shift tells as much of that top as of the atom's charge. Counted from the Fermi level, as most spectra are, the line would lie higher by up to that top's real distance from the conduction band. The top is r²SCAN's, whose error differs between kinds of state, so a small shift between two crystals with unlike tops may be the functional's.", "A positive shift is a higher binding energy than the reference's. The initial-state part is from the level's depth in the ground state, and the screening part is positive where the hole is screened less well than in the reference. Satellites, vibrations and surfaces are left out.", "The level's depth is from the crystal's own cell, and the screening part from two runs of the supercell with the same settings, with the hole and without. There the hole's atom is a species of its own, and the others may have softer PAW files.", "The reference was calculated at its measured structure."], "values": {"binding_energy_from_the_valence_band_top_eV": 369.4, "binding_energy_shift_eV": 1.1, "initial_state_part_eV": 0.69, "screening_part_eV": 0.42, "counted_from": "the valence band's top", "reference_counted_from": "the Fermi level"}, "structure": {"cell": {"a": 4.407, "c": 8.318}, "sites": [["Sr", "2a", 0, 0, 0], ["Ag", "2c", "1/3", "2/3", 0.25], ["P", "2d", "1/3", "2/3", 0.75]], "relaxed_in": "r²SCAN", "starting_structure": "a measured one from the Crystallography Open Database"}, "ground_state": {"method": "r²SCAN", "program": "our DFT code", "energy_above_hull_meV_per_atom": 0, "magnetic_order": "none"}, "notes_on_the_results": {"notes": ["The remaining notes are on the crystal's structure and ground state.", "At its size, the gap in r²SCAN is typically 20 to 40% too narrow, by our tests, and can be under half the real one."]}, "run_times": {"this_property": ["Our DFT code, r²SCAN DFPT permittivity and Born charges with their ground state (6 atoms, 320 k-points, 600-point non-uniform k-mesh for the field's response in a reduced basis): 1.7 min on 16 vCPUs (AMD EPYC).", "pydefect, image-charge correction: 2 s on 4 vCPUs (AMD EPYC).", "Its runs, timed or not, include those on its reference."]}}